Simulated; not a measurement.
{"formula": "La2Pt4ZnGa3", "space_group": "P-4m2", "property": "Bader charges", "method": {"name": "r²SCAN, with Bader's analysis of the density", "program": "our DFT code", "known_error": "In our tests on over 100 crystals, our DFT code's and VASP's mean charges of an element differed by 0.01 e in the median, and by about 0.3 e at most, in perchlorates, where our DFT code's match a calculation with all the electrons."}, "notes": ["Sites are numbered by element in the order of the structure's list, and are given only where an element's atoms differ by 0.05 e or more.", "A Bader charge is not an oxidation state: in a salt it's usually smaller, and in an alloy it also counts how the atoms share the space.", "Our own script averages the atoms' charges, and gives any maximum of the density on a bond between two like atoms of a non-metal or metalloid to those atoms.", "Electrons between the atoms, as in an electride, count as an atom's unless the density has a maximum there.", "The values leave out spin–orbit coupling."], "values": {"mean_charges_e": {"La": 1.67, "Pt": -1.23, "Zn": 0.32, "Ga": 0.42}, "charges_of_unlike_sites_e": {"Pt1": -0.98, "Pt2": -0.98, "Pt3": -1.49, "Ga1": 0.38, "Ga2": 0.44}, "mean_basin_volumes_Å3": {"La": 21.1, "Pt": 24.0, "Zn": 13.6, "Ga": 14.1}}, "structure": {"cell": {"a": 4.26, "c": 10.694}, "sites": [["La", "2g", 0, 0.5, 0.2538], ["Pt", "1a", 0, 0, 0], ["Pt", "1b", 0.5, 0.5, 0], ["Pt", "2g", 0, 0.5, 0.6358], ["Zn", "1c", 0.5, 0.5, 0.5], ["Ga", "1d", 0, 0, 0.5], ["Ga", "2g", 0, 0.5, 0.8716]], "relaxed_in": "r²SCAN", "starting_structure": "a calculated one from the Alexandria database"}, "ground_state": {"method": "r²SCAN", "program": "our DFT code", "energy_above_hull_meV_per_atom": 3, "magnetic_order": "none"}, "run_times": {"this_property": ["Our DFT code, r²SCAN single point with Bader charges (10 atoms, 432 k-points): 44 s on 4 vCPUs (AMD EPYC)."]}}